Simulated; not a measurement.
{"formula": "BiTa7O19", "space_group": "P-6c2", "property": "point defect", "of": {"defect": "Ni on Ta's site", "site": ["Ta", "2c", "1/3", "2/3", 0]}, "method": {"name": "HSE06 supercell at one k-point, with the atoms held where r²SCAN left them after a search in PBEsol, and corrected for its size", "program": "VASP 6.6.1, with our DFT code for the band gap and the permittivities, and pydefect 0.10.1 for the correction", "known_error": "Twelve levels of V to Ni in five semiconductors, none an oxide or halide, lay 0.2 eV too near the valence band on average and up to 0.75."}, "notes": ["Only the nearest neighbours are listed, so longer bonds may be left out.", "In such a compound of Bi and Ta, HSE06's gap may be too wide as well as too narrow, and the levels' depths err with it.", "The remaining notes are on the crystal's structure and ground state.", "With spin–orbit coupling a gap in r²SCAN is usually too narrow, so it needn't be nearer the real one than the gap without."], "caution": "Some of these results are doubtful; see the notes after them.", "structure": {"cell": {"a": 6.226, "c": 20.055}, "sites": [["Bi", "2a", 0, 0, 0], ["Ta", "2c", "1/3", "2/3", 0], ["Ta", "12l", 0.0266, 0.3341, 0.1564], ["O", "4g", 0, 0, 0.134], ["O", "4h", "1/3", "2/3", 0.1669], ["O", "6k", 0.0437, 0.2922, 0.25], ["O", "12l", 0.0991, 0.3832, 0.0571], ["O", "12l", 0.4209, 0.0875, 0.6537]], "relaxed_in": "r²SCAN", "starting_structure": "a measured one from the Crystallography Open Database"}, "values": {"host_band_gap_eV": 4.42, "stable_charges": [2, 1, -3], "transition_levels": [{"charges": "+2/+1", "above_valence_band_eV": 1.05, "below_conduction_band_eV": 3.36}, {"charges": "+1/-3", "above_valence_band_eV": 1.08, "below_conduction_band_eV": 3.34}]}, "ground_state": {"method": "r²SCAN", "program": "our DFT code", "energy_above_hull_meV_per_atom": 0, "magnetic_order": "none"}, "notes_on_the_results": {"notes": ["Charges from +3 to −4 were calculated, in a supercell of 162 atoms whose images lie 10.8 Å apart. There, at one mean-value k-point, away from Γ, VASP relaxed 39 defect structures with PBEsol, and then, with r²SCAN, the best at each charge that the defect held. A relaxation stops, often at its first step in the second functional, once it is predicted to gain under 4 meV more in the first or 8 meV in the second, and that gain is counted. One that runs out of steps may have up to 50 meV left. The size correction (after Kumagai and Oba) uses a static permittivity of 40 to 75 by axis. Of two sites it is on the one that is lowest at a charge of −3, by 0.39 eV in PBEsol. Its other charges were started only there, and on another site its levels may differ.", "VASP then ran HSE06 on seven of the defect's structures and on the perfect cell, with the atoms held. Those are the states that were stable in r²SCAN or might become so, with any other spin that lay lowest in PBEsol but that neither of the two could hold, and the hybrid hasn't tested any other charge. The valence-band top is the perfect cell's highest level, moved by r²SCAN's step from its k-point to the true top, and the gap of 4.4 eV is HSE06's by our DFT code. These values leave out spin–orbit coupling, which narrows the ground state's gap by 0.31 eV.", "As the Fermi level rises through the gap, the defect's charge goes from +2 to +1, then −3. (+2/+1) lies 1.05 eV above the valence-band top and 3.36 eV below the conduction-band bottom. (+1/−3) lies 1.08 eV above the valence-band top and 3.34 eV below the conduction-band bottom. It takes more than one electron at once (negative U), and there the charge 0 lies 0.93 eV higher, −1 lies 0.41 eV higher and −2 lies 0.10 eV higher.", "Counting from the valence-band top, the study from r²SCAN's energies, in the same gap, has (+2/+1) at 0.97 eV; (+1/−1) at 0.99 eV; (−1/−2) at 1.38 eV; (−2/−3) at 1.51 eV.", "At a charge of −3, with two unpaired electrons and 89% of the atoms' spin on one Ni, it has 6 O at 2.08 Å, where Ta had 6 O at 1.99 Å. At a charge of +1, it has 6 O at 1.86 to 1.89 Å, where Ta had 6 O at 1.99 Å, and lies 0.4 Å off the site, and two O have formed a bond of 1.46 Å. At a charge of +2, with one unpaired electron and 82% of the atoms' spin on two O, it has 6 O at 1.83 to 2.00 Å, where Ta had 6 O at 1.99 Å, and lies 0.6 Å off the site, and one O atom has moved 0.9 Å towards the defect's site, and two O have formed a bond of 1.30 Å.", "At a charge of +1, HSE06 leaves a force of 1.6 eV/Å, net of any in the perfect cell, on an atom, so that state might gain up to some tenths of an eV by relaxing.", "Where Ni has a partly filled d or f shell, its levels are less sure, since its structures and spins come from semilocal functionals, and a hybrid too can misplace such a shell. Not every starting structure settled in the search for a distortion that traps a hole at a charge of −1, so a lower state at a charge of 0 may have been missed.", "The remaining notes are on the crystal's structure and ground state.", "The ground state's band edges weren't searched for again with spin–orbit coupling, so its gap with that may be too wide.", "Without spin–orbit coupling, a wide gap in r²SCAN of an oxide of Bi is typically within about 10% of the measured edge of absorption."]}, "run_times": {"this_property": ["Our DFT code, r²SCAN single point (54 atoms, 32 k-points): 49 s on 4 vCPUs (AMD EPYC).", "Our DFT code, HSE06 single point with band energies (54 atoms, 9 k-points, bands at 1 k-point): 3.2 min on 16 vCPUs (AMD EPYC).", "Our DFT code, r²SCAN single point with band energies (54 atoms, 50 k-points, bands at 4 k-points): 45 s on 4 vCPUs (Intel Xeon 6975P-C).", "Our DFT code, r²SCAN DFPT Γ-point phonons, permittivity and Born charges with their ground state (54 atoms, 32 k-points, further k-points of its own for the field's response): 8.1 min on 16 vCPUs (AMD EPYC).", "pydefect, finite-size charge corrections, 63 runs: 2 to 20 s each on 4 vCPUs, summing to 3.6 min.", "Its runs, timed or not, include those on the perfect crystal, and the semilocal search for the defect's structures."]}}